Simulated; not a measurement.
{"film": "amorphous In–Ga–Zn oxide (In:Ga:Zn = 3:2:1)", "defect": "one H in an oxygen vacancy", "method": "Plane-wave PAW DFT in VASP 6.6.1, with the potentials In_d, Ga_d_GW, Zn, O and H, at 450 eV, in a periodic amorphous cell of about 72 metal atoms, made self-consistent at the one k-point (¼, ¼, ¼). Each run begins with a rough one in PBEsol, which in a charged cell gives a BRMIX warning, as it starts from neutral atoms. Every run is a single point at a structure that r²SCAN relaxed in our DFT code, in a cell that a learned potential had quenched. A defect's structure is a minimum from a search about one site. It needn't be the lowest there, nor its charge the stable one. The cell has one defect for about 100 O, and a uniform background cancels any charge. Its O are matched to the perfect film's by the least movement, which also names any vacant site, and a distance from the defect is from the nearest of that site and its H. r²SCAN and LAK are meta-GGAs, and HSE06 is a screened hybrid. A shift is a core electron's binding energy, as XPS sees it, less its element's mean in the perfect cell. An initial-state shift has no hole, and is that of the depth of r²SCAN's 1s level, for the metals too. A shift with the hole comes from the cost in total energy of taking an electron from one atom's O 1s, In 3d, Ga 2p or Zn 2p shell and out of the cell, while the valence electrons relax, without spin, and the atoms and the other core electrons are held. That cost less the 1s level's depth is set against its mean over eight O, or two atoms of that metal, drawn at random from the perfect cell, and the difference is added to the initial-state shift. A defect's cell is aligned with the perfect one on the levels of the half of the atoms that lie furthest from the defect. The atoms described are any hydroxyl's O, the nearest metal to any H on metal and, where electrons are trapped, the nearby metal or pair of metals whose spheres gain most s electrons in r²SCAN. Beside an H, those must also match the metals that hold the electrons in our DFT code. If that leaves no O or no metal, the most changed one is added, which is that within 4 Å whose 1s level the defect moves most, up or down. In, Ga and Zn count as bonded to O within 2.65, 2.35 and 2.5 Å, and to H within 2.45, 2.2 and 2.25, and H to O within 1.3.", "film's_making": "The film is modelled by 8 cubic, periodic and stoichiometric cells of 174 atoms, with no surface and no hydrogen of their own. A learned potential cooled each from a melt, at 10 K/ps from 1,900 to 700 K, at no pressure. r²SCAN relaxed the cells to zero pressure, though a cube keeps a shear stress of about 1 GPa, and aged them: it put a vacancy (neutral, and +2) or a proton at each O, or a hydride beside each metal atom, relaxed, undid that and relaxed again, and kept any form that was over 0.04 eV lower with no O–O or metal–metal bond. A wider search can still find lower ones. A sputtered or ALD film isn't made so, and its structure may differ.", "known_errors": "An initial-state shift can have the wrong sign beside a defect: in our first 450 or so defects, r²SCAN's hole added 0.4 to 1.0 eV at a hydroxyl, and took 0.3 to 1.0 eV from a metal with trapped electrons, 0.2 ± 0.1 from a hydride's metal and 0.1 ± 0.2 from an O beside a vacancy. Beside a charged defect that was alone, with no free carriers, the shifts would be roughly 0.2 eV higher for each positive charge and lower for each negative one, which can be 100% of them, and that isn't added. The few drawn atoms leave the zero of the shifts with a hole unsure by about 0.04 eV, or 8% of a shift of 0.5 eV. In five defects' cells, a cutoff of 600 eV or four k-points moved r²SCAN's shifts by at most 0.01 eV, or 2% of their mean size. Between gases, such shifts were within about 5% of those of PySCF with all electrons, though each metal had only two or three gases. No larger cell was tried, and no second code has repeated a film.", "lab_check": "Against hydroxyls' measured O 1s shifts in eight crystalline hydroxides and oxyhydroxides, r²SCAN's were 14% (0.16 eV) off on average, mostly too small, which passes our bar of 25%. LAK's and HSE06's were 12% off. In amorphous InGaZnO₄, ZnGa₂O₄ and ZnAl₂O₄, seven separations of O 1s from a metal's line, less the same in that metal's own oxide, were 92% (0.23 eV) off in r²SCAN, which misses that bar, though the sources themselves scatter by 0.1 to 0.3 eV. The shifts of metal–metal bonds in GaSe and InSe had the right sign and were 33% too small, but are too few for a test. No shift at a vacancy or a hydride was checked.", "series": "XPS shifts: single H atoms in oxygen vacancies in amorphous In–Ga–Zn oxide (In:Ga:Zn = 3:2:1)", "cell": {"name": "cell 7, site 80", "atoms_with_no_defect": "In36 Ga24 Zn12 O102", "side_Å": 13.07, "film's_density_g/cm³": 6.15}, "charge": "+1", "hydrogen_is": "H on metal", "metals_about_the_vacant_site_in_the_perfect_film": "In2Ga2", "atoms_within_4_Å_of_the_defect_or_described_below,_by_their_numbers_in_this_cell,_xyz_in_Å": "the vacant site: -0.16 -0.17 -0.21; H 173: 0.00 0.00 0.00; Ga 46: 0.89 -1.17 0.81; Ga 54: 0.25 1.64 0.68; In 5: 0.54 -1.15 -2.39; O 84: 1.02 -2.34 -0.68; In 15: -2.70 -0.51 -0.36; O 143: 1.51 2.14 -0.59; O 98: 0.62 1.22 2.36; O 120: -0.26 -1.83 2.02; O 170: -1.05 2.52 -0.28; O 163: -1.74 -1.07 -2.35; O 126: -0.07 0.78 -2.85; O 85: 2.68 -0.81 0.90; O 136: -2.69 0.15 1.60; O 90: -2.37 -2.58 -0.25; O 108: 2.60 -0.41 -1.95; Ga 57: 2.93 1.26 -1.28; In 29: 0.18 2.77 -2.20; O 164: -3.65 1.34 -1.14; Ga 42: -1.54 0.20 -3.87", "about_this_form": ["A wider search in r²SCAN has since found a lower form at this site and charge."], "atoms": [{"line": "O 1s of atom 84", "is": "the most changed O within 4 Å", "neighbours_(and_how_many_O_each_metal_has)": "Ga at 1.89 Å (4 O), Ga at 1.90 Å (3 O), In at 2.14 Å (5 O), In at 2.45 Å (6 O)", "from_the_defect_Å": 2.51, "in_the_perfect_film": "Ga at 1.88 Å (4 O), Ga at 1.90 Å (4 O), In at 2.17 Å (6 O), In at 2.34 Å (6 O)", "moved_from_there_Å": 0.2, "initial-state_shift_in_r²SCAN_eV": 0.7, "of_which_the_change_from_the_perfect_film_eV": 0.34, "shift_with_the_hole_eV": {"r²SCAN": 0.87, "LAK": 0.88, "HSE06": 0.91}}, {"line": "Ga 2p of atom 46", "is": "the nearest metal to an H on metal", "neighbours": "O at 1.79, 1.83 and 1.90 Å; H at 1.68 Å; nearest metal Ga at 2.89 Å", "from_the_defect_Å": 1.68, "in_the_perfect_film": "O at 1.79, 1.83, 1.89 and 1.90 Å; nearest metal Ga at 2.93 Å", "moved_from_there_Å": 0.2, "initial-state_shift_in_r²SCAN_eV": 0.63, "of_which_the_change_from_the_perfect_film_eV": 0.51, "shift_with_the_hole_eV": {"r²SCAN": 0.43, "LAK": 0.44, "HSE06": 0.42}}], "other_atoms_within_4_Å": {"columns": "the atom (and its neighbours), its distance from the defect in Å, its initial-state shift in r²SCAN, and the change in that from the perfect film, in eV", "rows": ["Ga 54 (3 O and 1 H, was 4 O) 1.79 0.62 0.37", "In 5 (5 O, was 6 O) 2.49 0.47 0.40", "In 15 (5 O, was 6 O) 2.57 0.41 0.28", "O 143 (InGa2) 2.69 0.37 0.11", "O 98 (InGa, was In2Ga) 2.73 -0.20 -0.24", "O 120 (InGa2) 2.74 0.09 0.13", "O 170 (InGa2) 2.75 0.27 0.12", "O 163 (In3Ga) 2.80 -0.03 0.17", "O 126 (In2Ga) 2.82 -0.31 0.23", "O 85 (InGaZn) 2.95 0.03 0.24", "O 136 (In3) 3.12 -0.07 0.14", "O 90 (In2Ga) 3.27 -0.80 0.12", "O 108 (In2GaZn) 3.28 0.57 0.10", "Ga 57 (4 O) 3.44 0.29 0.06", "In 29 (6 O) 3.54 -0.46 -0.08", "O 164 (In2Ga2) 3.92 0.43 0.08", "Ga 42 (5 O) 3.93 -0.03 0.06"]}, "initial-state_shifts_in_r²SCAN_of_the_cell's_101_O": {"mean_change_from_the_perfect_film_of_the_12_within_4_Å_eV": 0.13, "greatest_eV": {"here": 0.88, "at_the_same_sites_in_the_perfect_film": 0.69}, "number_over_+0.8_eV": {"here": 1, "at_the_same_sites_in_the_perfect_film": 0}}, "rough_addition_to_the_shifts_beside_the_defect_if_it_were_alone,_with_no_background_or_free_carriers,_as_a_point_charge_in_the_film's_calculated_static_permittivity_eV": 0.18, "mean_seconds_for_one_hole_on_16_vCPUs,_with_the_last_two_starting_from_r²SCAN's_orbitals": {"the start in PBEsol": 240, "r²SCAN": 445, "LAK": 514, "HSE06": 2788}, "run_times": ["r²SCAN ground state, with core levels and field gradients, in VASP, 2 runs (174 atoms): 539 to 1,096 s each on 16 vCPUs (AMD EPYC, Intel Xeon).", "single points with a core hole in r²SCAN, then LAK, then HSE06, in VASP, 2 runs (174 atoms): 3,980 to 3,997 s each on 16 vCPUs (AMD EPYC, Intel Xeon).", "LAK ground state, with core levels and field gradients, in VASP (174 atoms): 652 s on 16 vCPUs (Intel Xeon).", "HSE06 ground state, with core levels and field gradients, in VASP (174 atoms): 4,083 s on 16 vCPUs (AMD EPYC)."]}